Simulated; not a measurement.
{"fragment": "Ti(cyclo[CCHCHCHCH])(N(CH3)2)3", "formula": "TiC11H22N3", "face": "Al₃Ti(110)", "about": "Part of a network of reactions for the thermal atomic layer deposition of Al3Ti on itself. The slab was cut from the crystal at rev-vdW-DF2's lattice (a = 3.833, c = 8.610 Å), and is 8.1 Å thick, with its lowest 57% of atoms held and Al outermost. In rev-vdW-DF2 it had the lowest surface energy of 23 endings of 9 low-index faces that aren't polar, each in its smallest cell, at chemical potentials midway between those of the film's equilibria with its two neighbouring solids. In rev-vdW-DF2's tests of this slab with Cl, CO and an adatom, a finer k-mesh than the energies' moved an energy of adsorption by up to 0.03 eV (1.9%), a wider cell (where the site was the same) by 0.007 eV (0.5%), and more held layers by 0.07 eV (4.5%), where the percentages are of those energies' mean size.", "method": "Plane-wave PAW DFT. rev-vdW-DF2 made the structures and vibrations, from starts that learned potentials proposed, and r²SCAN+rVV10, optB88-vdW and RPBE are single points on those structures. optB88-vdW is close kin to rev-vdW-DF2, so their agreement shows little, and RPBE has no dispersion, so it binds large fragments too weakly. A star marks what is adsorbed. Each fragment is alone in its cell on a clean face, where a film that grows is crowded and rough. Energies are electronic, with no zero-point energy unless they say so. The slab is Al88Ti24, with its lowest 64 atoms held, in a cell of 1.87 nm² by 27.5 Å, with a dipole correction. Its k-mesh is 2×2 shifted for structures and 2×2 shifted for energies, which are extrapolated from a Gaussian smearing of 0.2 eV. Each energy had a search for lower electronic states. rev-vdW-DF2's also tested for a magnet, and the other methods have spin only where it found one. Free molecules and solids were relaxed in rev-vdW-DF2 too, in cells and meshes of their own, and each method has one cutoff for them and the slab. Atoms count as bonded within 1.22 times the sum of their covalent radii plus 0.1 Å, and hollows of different stacking aren't told apart. Wavenumbers are with the slab held still, so by the reduced mass the stretch of a bond to one of its atoms is too low, by up to about half where that atom is much the lighter.", "search": "The learned potential PET-MAD relaxed 112 starts, which were made by docking it at random sites. It then tried 96 changes to the lowest. Another learned potential relaxed 144 more starts. DFT relaxed 4 of the proposed structures.", "known_errors": ["Against 9 binding energies of H, O and small molecules on Ru, Rh and Ir, derived from measurements, the mean absolute error was 0.33 eV (29% of the mean size) in rev-vdW-DF2, 0.49 (43%) in r²SCAN+rVV10, 0.33 (29%) in optB88-vdW and 0.29 (25%) in RPBE. In rev-vdW-DF2, all of them were too strong. RPBE's error is mostly that of NH₃ and two alkanes, which it binds too weakly or not at all. In rev-vdW-DF2, 7 differences between them of over 0.2 eV (0.61 on average) were 25% off, and 100% had the right sign. So rev-vdW-DF2 missed our pass mark (0.2 eV and 25%, with differences under 50% off and 85% right in sign). Trends between faces are barely tested. No measured case had a halogen, a precursor or a large ligand, or was on Mo or a compound.", "In all 26 whole reactions that were checked against tabulated enthalpies (of metal halides, carbonyls and RuO₄), all four methods put the way from the gaseous precursor to the film too far uphill, by a mean 1.6 to 1.9 eV a molecule (47% to 57% of the mean size). Their spread doesn't show this error, and how it's shared among the steps is unknown.", "A random 75 early fragments were searched again, about three times as hard and from another seed. In rev-vdW-DF2 that found a state over 0.1 eV lower (3% of a mean formation energy) in 6 of them, by at most 0.8 eV. The larger ones among them had had about 50 to 65 starts on PET-MAD, where later ones have 112."], "first_starts_that_became_something_else_on_PET-MAD": {"Ti(cyclo[CCHCHCHCH])(N(CH3)2)2* + N(CH3)2*": 5, "Ti(cyclo[C(N(CH3)2)CHCHCHCH])(N(CH3)2)2*": 5, "Ti(N(CH3)2)3* + cyclo[CCHCHCHCH]*": 2, "Ti(cyclo[CCHCCHCH])(N(CH3)2)3* + H*": 1}, "formation_energy_eV": {"reaction": "Ti(solid) + 11 CH4(g) + 3 NH3(g) → Ti(cyclo[CCHCHCHCH])(N(CH3)2)3* + 15.5 H2(g)", "rev-vdW-DF2": 8.43, "r²SCAN+rVV10": 9.72, "optB88-vdW": 7.98, "RPBE": 12.88, "range": "4.90 eV, 50% of their mean size (1.74 eV without RPBE)", "signs": "agree"}, "in_rev-vdW-DF2": {"bonded": "Ti to 3 Al; N to 1 Al (×2); C to 1 Al (×2)", "bonds_to_the_slab_Å": {"Ti1–Al(s)": [2.9, 3.15, 3.29], "N6–Al(s)": [2.03], "N15–Al(s)": [2.01], "C29–Al(s)": [2.12], "C30–Al(s)": [2.26]}, "own_bonds_Å": {"Ti1–N6": 2.15, "C2–N6": 1.48, "N6–C7": 1.47, "Ti1–N15": 2.21, "C11–N15": 1.48, "N15–C16": 1.48, "Ti1–N24": 1.94, "C20–N24": 1.45, "N24–C25": 1.46, "Ti1–C29": 2.1, "C29–C30": 1.48, "C30–C32": 1.42, "C32–C34": 1.41, "C29–C36": 1.44, "C34–C36": 1.4}, "bader_charge_e": -1.5, "bader_charges_e": {"Ti1": 1.77, "C2": 0.29, "N6": -1.33, "C7": 0.28, "C11": 0.29, "N15": -1.34, "C16": 0.28, "C20": 0.34, "N24": -1.07, "C25": 0.33, "C29": -0.83, "C30": -0.38, "C32": -0.1, "C34": -0.05, "C36": -0.08}, "work_function_eV": {"clean": 4.31, "with_it": 3.56}, "largest_move_of_a_slab_atom_Å": 0.29, "poses_and_their_eV_above_it_on_the_structures_mesh": [["Ti to 3 Al; N to 1 Al (×2); C to 1 Al (×2)", 0.0], ["N to 1 Al; C to 1 Al", 0.14], ["Ti to 2 Al; N to 1 Al (×2); C to 1 Al (×2)", 0.21]], "structure_Å": "Ti1 0.00 0.00 2.26; C2 -2.94 -0.47 3.02; H3 -2.64 -0.40 4.08; H4 -2.85 -1.51 2.70; H5 -4.00 -0.18 2.93; N6 -2.11 0.42 2.18; C7 -2.43 1.81 2.55; H8 -3.47 2.06 2.28; H9 -2.33 1.96 3.64; H10 -1.78 2.52 2.02; C11 2.92 0.57 2.94; H12 2.64 0.43 4.00; H13 3.84 1.17 2.89; H14 3.15 -0.42 2.51; N15 1.83 1.23 2.19; C16 1.67 2.58 2.79; H17 2.52 3.23 2.52; H18 0.75 3.07 2.43; H19 1.62 2.52 3.89; C20 0.37 -1.26 5.06; H21 -0.51 -1.53 5.68; H22 1.19 -1.00 5.76; H23 0.67 -2.14 4.48; N24 0.06 -0.13 4.19; C25 -0.25 1.03 5.02; H26 -1.14 0.84 5.65; H27 0.59 1.26 5.71; H28 -0.44 1.93 4.42; C29 0.25 -2.08 2.05; C30 1.58 -2.72 2.15; H31 2.53 -2.19 2.12; C32 1.41 -4.02 2.68; H33 2.22 -4.71 2.91; C34 0.04 -4.27 2.85; H35 -0.41 -5.20 3.17; C36 -0.66 -3.12 2.47; H37 -1.75 -3.05 2.44; Al(s) 2.18 1.39 0.22; Al(s) -2.41 0.00 0.22; Al(s) -0.35 -1.84 0.03; Al(s) 1.80 -3.58 0.06"}, "run_times": ["a search for a fragment's poses with the learned potential PET-MAD (149 atoms): 2,281 s on 16 vCPUs (Intel Xeon).", "relaxations with a learned potential, and not DFT (149 atoms): 47 s on one shared H100.", "rev-vdW-DF2 relaxation of a slab, 5 runs (112 to 149 atoms): 39 to 490 s each on 16 vCPUs (AMD EPYC, Intel Xeon).", "rev-vdW-DF2 single point on a slab, with a search for lower electronic states, 3 runs (112 to 149 atoms): 21 to 1,040 s each on 16 vCPUs (AMD EPYC, Intel Xeon).", "r²SCAN+rVV10 single point on a slab, with a search for lower electronic states, 2 runs (112 to 149 atoms): 119 to 121 s each on 16 vCPUs (AMD EPYC).", "optB88-vdW single point on a slab, with a search for lower electronic states, 2 runs (112 to 149 atoms): 41 s each on 16 vCPUs (AMD EPYC).", "RPBE single point on a slab, with a search for lower electronic states, 2 runs (112 to 149 atoms): 27 to 42 s each on 16 vCPUs (AMD EPYC, Intel Xeon).", "rev-vdW-DF2 force constants of an adsorbate by finite differences in the DFT code, 7 runs (149 atoms): 616 to 3,810 s each on 16 vCPUs (AMD EPYC, Intel Xeon)."]}